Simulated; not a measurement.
{"formula": "Ti6MnCo5", "space_group": "Immm", "property": "orbital make-up of the electronic states", "method": {"name": "r²SCAN, with Löwdin's projections of the states", "program": "our DFT code", "known_error": "In our tests on 61 crystals, our DFT code and VASP agreed within 0.05 eV on a centre and 1 point on a share nine times in ten, but another choice of orbitals often changes a share by 10 to 60% of itself, and typically moves a centre by 0.1 eV, or by 0.3 for an early metal's d and 0.7 for a metal's p."}, "notes": ["Our DFT code projects the states on free atoms' orbitals, made orthogonal by Löwdin's method, and our own script averages over energy, so counts and shares are approximate.", "A shell's centre is the mean energy of the middle 80% of its filled states, over all its element's atoms, and its marks are the means around their 10% and 90% points. Its count includes its share of the bonds, so a formally empty shell has one too.", "Energies are from the Fermi level, and states are counted down to −12 eV, or −17 for Ti 3d. A shell may have gaps between its marks, so its centre is a mean and needn't be a level. Weight in a distant band can pull a mark far out, and the centre too.", "Densities of states are of both spins, and are converged to about 5%, except beside narrow peaks and in dips. Those at the Fermi level are averaged over about 0.1 eV, so beside a steep edge they take in its tail.", "The rest of the states lies in shells that aren't named, such as most elements' outer s, or in no orbital, as between the atoms. Most metals' empty p shells aren't projected on, so their neighbours' counts and shares take in part of that weight.", "The remaining notes are on the crystal's structure and ground state.", "r²SCAN puts the magnetic metals Cr, Fe and Co too low in energy beside many of their compounds, so one that has been made can seem unstable, most of all where that element is among its competing phases.", "r²SCAN can give a metal moments that are too large, or that the real one lacks, and can choose the wrong order."], "values": {"filled_shells": {"Ti 3d": {"electrons_per_atom": 2.9, "centre_eV": -2.28, "lower_mark_eV": -4.1, "upper_mark_eV": -0.7}, "Mn 3d": {"electrons_per_atom": 6.1, "centre_eV": -1.54, "lower_mark_eV": -3.2, "upper_mark_eV": -0.7}, "Co 3d": {"electrons_per_atom": 7.8, "centre_eV": -2.57, "lower_mark_eV": -3.9, "upper_mark_eV": -1.3}}, "states_at_the_fermi_level_per_eV_per_atom": 0.55, "mean_states_per_eV_per_atom_in_ranges_from_the_fermi_level": {"−1.5 to 0 eV": 0.9, "−0.3 to 0 eV": 0.49, "0 to 0.3 eV": 0.61, "0 to 1.5 eV": 1.21}, "shares_at_the_fermi_level_percent": {"Ti 3d": 58, "Co 3d": 17, "Mn 3d": 6, "the rest": 20}, "states_at_the_fermi_level_per_eV_per_atom_of_its_element": {"Ti 3d": 0.64, "Mn 3d": 0.39, "Co 3d": 0.23}}, "structure": {"cell": {"a": 4.22, "b": 5.951, "c": 12.651}, "sites": [["Ti", "4g", 0, 0.2462, 0], ["Ti", "8l", 0, 0.2522, 0.335], ["Mn", "2b", 0, 0.5, 0.5], ["Co", "2c", 0.5, 0.5, 0], ["Co", "4i", 0, 0, 0.1668], ["Co", "4j", 0.5, 0, 0.3329]], "relaxed_in": "r²SCAN", "starting_structure": "a calculated one from the Alexandria database"}, "ground_state": {"method": "r²SCAN", "program": "our DFT code", "energy_above_hull_meV_per_atom": 1, "magnetic_order": "ferromagnetic"}, "notes_on_the_results": {"notes": ["Within 1.5 eV of the Fermi level the density of states, per eV and atom and averaged over about 0.1 eV, is highest (2.51) at +1.25 eV. Within 1.5 eV of the Fermi level it is lowest (0.37) at −0.35 eV."]}, "run_times": {"this_property": ["Our DFT code, r²SCAN single point with density of states (12 atoms, 9×9×9 k-mesh, 16×16×16 k-mesh for the density of states, spin-polarised): 4.7 min on 16 vCPUs (Intel Xeon)."]}}